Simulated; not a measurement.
{"material": "amorphous SiO₂/largely crystalline HfO₂ with an oxide layer of 75% Sn and 25% Ca", "family": "dipole layers between amorphous silica and largely crystalline hafnia", "design": {"dopant": "Ca", "codopant": "Sn", "share": 75}, "added_cations_1e14_per_cm2": {"Ca": 1.81, "Sn": 5.44}, "method": "Learned potentials made this structure. NEP89 quenched the two films, and PET-MAD relaxed them, and then, with every mass set to 25 u, melted the middle of the stack at 5000 K, held it at 3200 K for 4.5 ps, cooled it to 1400 K in 9 ps and then to 100 K, and relaxed it. r²SCAN at 500 eV (PAW, Γ point, dipole correction) then relaxed it for up to 12 steps, towards 0.12 eV/Å. Atoms tagged 0 stayed where the potentials put them, and those tagged 2 moved as one body. The undoped stacks' and crystalline oxides' values were calculated beforehand in the DFT code, with the same PAW files. A threshold shift is the vacuum step of a blank, which is the same stack with a layer of HfO₂, less this stack's.", "check_against_measurements": "This method missed its check: for six elements, differences between mean shifts were 0.32 V off, where 0.25 was allowed and predicting no change gives 0.44. That supports a large change's direction, and not its size. The other quantities are unchecked. No measured shift was compared for Ca. No measured shift was compared for Sn.", "limits": "There is no silicon channel, gate metal or fixed charge, and the layer was put at the interface by hand. The potentials have no explicit long-range electrostatics. PET-MAD's energies favour large dipoles more than r²SCAN's do, so it probably exaggerates differences between layers. The slab's free faces can set its gap. The melt's height is fixed by an assumed volume for each oxide, which the added thickness mostly repeats.", "note": "This is one small glass. Its step scatters from glass to glass by 0.6 to 1.2 V, depending on the layer, so only the mean of many is a prediction. A state's shares are as the DFT code divides it among the atoms, and another division would give other shares.", "zero_of_the_shifts": "The blank only adds HfO₂ to HfO₂, which should shift nothing, yet its vacuum step lies 0.26 ± 0.05 V from that of the stack with no layer, for an unknown cause. So the zero of these shifts is unsure by about that much, and those from the blank were mostly more negative than the measured ones. This layer's mean shift is negative from the blank and positive from the stack with no layer, so the calculation doesn't show which way it moves a threshold.", "threshold_shift_of_all_cells_V": {"mean": -0.205, "standard_error": 0.081, "cells": 120, "mean_from_the_stack_with_no_layer": 0.043}, "r2SCAN": {"vacuum_step_hafnia_less_silica_eV": -0.307, "slab_gap_eV": 2.495, "highest_filled_state_shares": {"O": 0.95, "Si": 0.0, "Hf": 0.05, "Ca": 0.0, "Sn": 0.0}, "lowest_empty_state_shares": {"O": 0.56, "Si": 0.07, "Hf": 0.01, "Ca": 0.01, "Sn": 0.36}, "threshold_shift_V": -1.696, "largest_force_left_eV_per_angstrom": 0.109, "dopants": {"Ca": {"effective_coordination_number": 6.46, "oxygen_bond_angstrom": 2.395, "share_of_its_oxygens_on_Si": 0.5, "share_of_its_oxygens_on_Hf": 0.64}, "Sn": {"effective_coordination_number": 4.85, "oxygen_bond_angstrom": 2.02, "share_of_its_oxygens_on_Si": 0.41, "share_of_its_oxygens_on_Hf": 0.59}}, "Si_O_Si_bridges": 41, "oxygens_on_one_Si": 14, "O_O_bonds": 0}, "structure_from_the_learned_potentials": {"cell_angstrom": [10.5, 10.5, 30.0], "elements": "O O Si O Si Si Si O O O O Si O O O O O O O Si O Si O Si O Si Si O O Si O Si O O O O O Si O O Si O Si Si O O Si O O O O Si Si O O O Si O Si O O O O O O O O Si O Si Si O Hf O O Hf O Hf O O Hf O Hf O O O O O Hf Hf O O Hf O O O O Hf O O Hf O O O O O O O Hf Hf O O O O Hf O Hf O Hf Hf O O Hf Hf Hf O O Hf O O Hf O Hf O O O O Hf O Hf O O O O O Ca O O O Sn O Sn O O O O O Sn Ca O Sn Sn Sn O O O", "tags": "0111000110110110100101010110110110111100010001011111101100011000100111012211111112222121122112112121121111221221212222211222112122222111221121211111111111111111111111", "positions_angstrom": [[1.367, 3.552, 9.342], [10.226, 3.032, 11.235], [6.871, 4.908, 9.836], [5.892, 3.729, 12.433], [2.68, 0.043, 7.547], [1.785, 3.06, 7.845], [7.221, 2.867, 6.23], [6.916, 2.091, 18.695], [9.192, 10.45, 11.13], [1.906, 1.447, 7.778], [8.767, 3.287, 16.381], [2.167, 8.166, 12.089], [5.672, 4.278, 8.934], [9.152, 7.735, 12.037], [2.706, 7.865, 13.572], [3.459, 10.0, 8.893], [1.69, 4.535, 13.883], [0.466, 3.497, 6.92], [2.461, 7.602, 8.872], [1.14, 0.647, 15.404], [6.526, 1.433, 5.829], [10.193, 6.63, 12.547], [8.234, 2.994, 7.583], [7.572, 10.321, 10.844], [9.153, 5.465, 6.853], [5.702, 5.367, 12.454], [6.762, 2.341, 12.616], [6.089, 9.77, 7.063], [6.92, 1.263, 11.391], [5.238, 2.742, 14.912], [8.081, 5.749, 9.171], [0.308, 10.209, 10.901], [1.086, 1.073, 10.512], [5.876, 3.805, 6.443], [1.57, 1.796, 14.307], [1.126, 6.856, 11.836], [6.087, 5.827, 10.934], [1.197, 2.664, 10.735], [10.291, 7.312, 8.166], [7.688, 7.738, 7.641], [4.943, 3.433, 7.754], [6.073, 1.69, 13.95], [8.811, 6.591, 7.974], [9.366, 3.856, 6.7], [3.839, 0.305, 6.399], [3.431, 8.346, 11.04], [5.399, 0.698, 6.795], [2.267, 2.905, 11.939], [9.453, 5.186, 12.368], [6.812, 6.248, 13.383], [1.166, 9.476, 12.095], [10.479, 7.04, 15.79], [8.951, 3.776, 11.742], [5.242, 8.067, 8.853], [7.796, 3.816, 10.623], [1.602, 4.047, 16.635], [3.756, 8.474, 9.424], [8.5, 3.417, 5.311], [6.584, 8.789, 8.23], [3.837, 3.04, 14.164], [2.99, 9.802, 18.594], [1.533, 9.385, 7.25], [3.312, 3.668, 7.544], [7.314, 9.8, 9.279], [6.299, 3.929, 15.303], [0.505, 9.265, 9.643], [5.182, 1.82, 7.986], [9.022, 9.777, 15.673], [8.256, 2.97, 12.992], [2.319, 3.059, 13.578], [1.046, 8.33, 8.429], [6.768, 9.234, 11.757], [8.414, 9.667, 23.155], [4.916, 0.602, 24.682], [3.867, 5.322, 15.928], [1.404, 0.628, 19.088], [7.961, 8.668, 18.624], [1.314, 5.714, 19.489], [8.509, 9.241, 21.064], [10.374, 9.781, 19.033], [9.972, 3.022, 20.589], [10.162, 5.535, 22.873], [1.41, 4.416, 23.159], [3.164, 0.279, 22.87], [3.163, 5.526, 22.864], [1.534, 9.579, 20.917], [10.164, 0.284, 22.862], [4.847, 6.96, 20.658], [8.342, 6.769, 18.135], [6.664, 7.002, 24.255], [1.412, 0.601, 24.683], [9.812, 8.441, 16.275], [5.434, 6.471, 16.739], [1.41, 3.043, 24.633], [1.348, 4.307, 21.069], [10.153, 6.734, 14.199], [4.909, 3.044, 24.637], [6.618, 8.458, 20.423], [3.162, 3.0, 22.677], [6.616, 10.432, 19.73], [6.019, 5.501, 19.905], [8.411, 5.854, 24.689], [7.308, 6.529, 16.225], [5.255, 4.589, 17.933], [10.148, 6.959, 19.14], [1.451, 1.804, 20.644], [10.163, 8.257, 22.676], [6.663, 8.256, 22.672], [8.491, 0.157, 18.887], [10.164, 7.005, 24.261], [4.913, 5.853, 24.678], [4.788, 9.417, 21.046], [10.164, 3.008, 22.675], [8.393, 4.087, 21.091], [3.164, 6.999, 24.252], [3.163, 8.252, 22.668], [10.165, 1.751, 24.257], [6.665, 0.283, 22.865], [6.664, 1.749, 24.26], [3.156, 3.059, 20.536], [9.771, 5.904, 16.649], [8.415, 0.601, 24.683], [1.413, 9.666, 23.154], [3.164, 1.749, 24.261], [10.34, 8.385, 20.555], [4.943, 4.218, 21.034], [8.413, 8.296, 24.628], [3.22, 8.216, 20.508], [4.913, 8.294, 24.626], [8.415, 3.043, 24.63], [4.913, 4.411, 23.158], [6.664, 5.53, 22.867], [8.414, 4.418, 23.16], [8.57, 1.412, 20.775], [7.616, 4.879, 18.5], [5.957, 7.126, 18.493], [1.416, 8.295, 24.627], [4.915, 9.665, 23.154], [4.715, 1.702, 20.563], [6.962, 3.454, 17.32], [1.416, 5.854, 24.684], [10.188, 0.103, 14.883], [6.658, 3.004, 22.68], [8.398, 0.171, 16.849], [3.008, 2.107, 18.579], [8.355, 4.96, 14.823], [2.572, 7.262, 18.612], [4.42, 8.07, 16.21], [0.958, 1.33, 16.882], [3.424, 3.745, 17.33], [4.846, 2.285, 16.465], [7.545, 8.091, 13.098], [10.02, 1.796, 18.813], [7.61, 6.666, 20.312], [2.976, 4.596, 19.134], [1.61, 7.075, 15.903], [2.177, 9.948, 15.703], [2.865, 6.063, 14.377], [4.849, 0.713, 18.455], [4.257, 5.713, 12.975], [6.646, 1.794, 20.859], [2.684, 8.51, 17.004], [10.495, 3.135, 17.301], [1.493, 7.043, 20.956], [10.432, 4.274, 18.961], [7.89, 9.229, 14.627]]}, "structure_after_r2SCAN": {"cell_angstrom": [10.5, 10.5, 30.0], "elements": "O O Si O Si Si Si O O O O Si O O O O O O O Si O Si O Si O Si Si O O Si O Si O O O O O Si O O Si O Si Si O O Si O O O O Si Si O O O Si O Si O O O O O O O O Si O Si Si O Hf O O Hf O Hf O O Hf O Hf O O O O O Hf Hf O O Hf O O O O Hf O O Hf O O O O O O O Hf Hf O O O O Hf O Hf O Hf Hf O O Hf Hf Hf O O Hf O O Hf O Hf O O O O Hf O Hf O O O O O Ca O O O Sn O Sn O O O O O Sn Ca O Sn Sn Sn O O O", "tags": "0111000110110110100101010110110110111100010001011111101100011000100111012211111112222121122112112121121111221221212222211222112122222111221121211111111111111111111111", "positions_angstrom": [[1.367, 3.552, 9.342], [10.272, 2.999, 11.27], [6.887, 4.888, 9.819], [5.893, 3.708, 12.316], [2.68, 0.043, 7.547], [1.785, 3.06, 7.845], [7.221, 2.867, 6.23], [6.967, 2.065, 18.549], [9.194, 10.451, 11.124], [1.906, 1.447, 7.778], [8.811, 3.215, 16.198], [2.143, 8.164, 12.036], [5.672, 4.278, 8.934], [9.095, 7.719, 11.905], [2.678, 7.798, 13.492], [3.459, 10.0, 8.893], [1.694, 4.492, 13.733], [0.466, 3.497, 6.92], [2.461, 7.602, 8.872], [1.183, 0.564, 15.237], [6.526, 1.433, 5.829], [10.173, 6.646, 12.408], [8.234, 2.994, 7.583], [7.578, 10.317, 10.834], [9.153, 5.465, 6.853], [5.699, 5.343, 12.387], [6.773, 2.336, 12.529], [6.089, 9.77, 7.063], [6.935, 1.274, 11.301], [5.266, 2.705, 14.799], [8.081, 5.749, 9.171], [0.301, 10.214, 10.895], [1.085, 1.06, 10.465], [5.876, 3.805, 6.443], [1.59, 1.736, 14.156], [1.097, 6.89, 11.684], [6.111, 5.829, 10.887], [1.221, 2.639, 10.714], [10.291, 7.312, 8.166], [7.688, 7.738, 7.641], [4.943, 3.433, 7.754], [6.092, 1.654, 13.841], [8.811, 6.591, 7.974], [9.366, 3.856, 6.7], [3.839, 0.305, 6.399], [3.432, 8.372, 11.026], [5.399, 0.698, 6.795], [2.353, 2.862, 11.845], [9.45, 5.192, 12.248], [6.802, 6.208, 13.315], [1.162, 9.486, 12.084], [10.5, 7.016, 15.64], [8.973, 3.758, 11.68], [5.242, 8.067, 8.853], [7.834, 3.776, 10.542], [1.657, 3.876, 16.398], [3.756, 8.474, 9.424], [8.5, 3.417, 5.311], [6.584, 8.789, 8.23], [3.858, 3.002, 14.07], [3.034, 9.755, 18.383], [1.533, 9.385, 7.25], [3.312, 3.668, 7.544], [7.314, 9.8, 9.279], [6.316, 3.913, 15.154], [0.505, 9.265, 9.643], [5.182, 1.82, 7.986], [9.062, 9.751, 15.547], [8.256, 2.974, 12.926], [2.345, 3.016, 13.484], [1.046, 8.33, 8.429], [6.755, 9.251, 11.748], [8.433, 9.656, 22.945], [4.935, 0.591, 24.472], [3.872, 5.233, 15.8], [1.437, 0.549, 18.95], [7.958, 8.646, 18.424], [1.325, 5.684, 19.283], [8.546, 9.231, 20.838], [10.4, 9.722, 18.841], [9.989, 3.001, 20.386], [10.18, 5.524, 22.663], [1.429, 4.404, 22.949], [3.183, 0.268, 22.66], [3.181, 5.515, 22.654], [1.57, 9.551, 20.693], [10.183, 0.273, 22.652], [4.894, 6.915, 20.43], [8.364, 6.758, 17.93], [6.683, 6.991, 24.045], [1.431, 0.59, 24.473], [9.843, 8.409, 16.156], [5.487, 6.374, 16.549], [1.428, 3.032, 24.423], [1.359, 4.29, 20.86], [10.169, 6.758, 14.048], [4.928, 3.033, 24.427], [6.642, 8.43, 20.233], [3.181, 2.989, 22.467], [6.641, 10.412, 19.579], [6.096, 5.447, 19.735], [8.43, 5.843, 24.479], [7.351, 6.531, 16.006], [5.298, 4.517, 17.772], [10.168, 6.921, 18.932], [1.466, 1.78, 20.463], [10.182, 8.246, 22.466], [6.682, 8.244, 22.462], [8.527, 0.115, 18.754], [10.183, 6.994, 24.051], [4.932, 5.842, 24.468], [4.791, 9.386, 20.823], [10.183, 2.997, 22.465], [8.399, 4.066, 20.862], [3.183, 6.988, 24.042], [3.182, 8.241, 22.458], [10.184, 1.74, 24.047], [6.684, 0.272, 22.655], [6.683, 1.738, 24.05], [3.172, 3.028, 20.347], [9.795, 5.851, 16.455], [8.433, 0.59, 24.473], [1.432, 9.655, 22.944], [3.182, 1.738, 24.051], [10.365, 8.337, 20.355], [4.96, 4.196, 20.829], [8.432, 8.285, 24.418], [3.256, 8.159, 20.319], [4.931, 8.283, 24.416], [8.434, 3.032, 24.421], [4.932, 4.4, 22.948], [6.683, 5.519, 22.657], [8.432, 4.407, 22.95], [8.594, 1.39, 20.609], [7.667, 4.85, 18.269], [6.02, 7.048, 18.28], [1.434, 8.284, 24.417], [4.934, 9.654, 22.944], [4.741, 1.685, 20.38], [7.016, 3.391, 17.153], [1.434, 5.842, 24.474], [10.226, 0.036, 14.716], [6.677, 2.993, 22.47], [8.445, 0.167, 16.704], [3.041, 2.05, 18.412], [8.414, 4.927, 14.699], [2.593, 7.224, 18.418], [4.419, 7.93, 15.987], [0.996, 1.209, 16.725], [3.458, 3.675, 17.176], [4.914, 2.225, 16.338], [7.528, 8.049, 13.038], [10.054, 1.734, 18.644], [7.663, 6.656, 20.113], [2.982, 4.558, 18.929], [1.623, 7.016, 15.776], [2.236, 9.87, 15.48], [2.862, 6.003, 14.285], [4.885, 0.66, 18.312], [4.244, 5.685, 12.87], [6.672, 1.797, 20.675], [2.733, 8.469, 16.818], [10.54, 3.023, 17.112], [1.508, 7.006, 20.759], [10.485, 4.209, 18.73], [7.911, 9.21, 14.525]]}, "run_times": ["melt and quench of 2 cells with the learned potential PET-MAD, 64 runs (166 atoms): 2,030 to 5,473 s each on 4 vCPUs (AMD EPYC, Intel Xeon).", "r²SCAN relaxation, 126 runs (166 atoms): 122 to 878 s each on 16 vCPUs (AMD EPYC, Intel Xeon).", "HSE06 single point, 4 runs (166 atoms): 543 to 712 s each on 16 vCPUs (AMD EPYC, Intel Xeon)."]}